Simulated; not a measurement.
{"formula": "Pd3AuIn", "space_group": "Cmcm", "property": "plasma frequency and Fermi velocity", "method": {"name": "r²SCAN", "program": "The DFT code and BoltzTraP2 26.3.1", "known_error": "In our tests on 28 metals, its plasma frequencies missed the measured ones by 13% in the median and were mostly too high, most of all in the magnets Fe and FeSn, at 1.7 and 2.6 times the measured."}, "notes": ["BoltzTraP2 interpolated the bands from 4023 irreducible k-points. The sums over the Fermi surface are at 300 K, without spin–orbit coupling. The plasma frequency is Drude's, unscreened. All electrons are taken to have one mean free path λ, which isn't calculated. Correlations that make electrons heavier are left out."], "values": {"plasma_frequency_eV": 5.48, "rms_fermi_velocity_1e5_m_per_s": 6.94, "resistivity_times_mean_free_path_1e-16_ohm_m2": 11.8, "lowest_plasma_frequency_eV": 5.33, "highest_plasma_frequency_eV": 5.72, "resistivity_times_mean_free_path_along_best_axis_1e-16_ohm_m2": 10.5, "resistivity_times_mean_free_path_along_worst_axis_1e-16_ohm_m2": 13.7}, "structure": {"cell": {"a": 4.613, "b": 12.71, "c": 5.716}, "sites": [["Pd", "4c", 0, 0.0003, 0.25], ["Pd", "8f", 0, 0.1874, 0.5032], ["Au", "4c", 0, 0.3802, 0.25], ["In", "4c", 0, 0.6184, 0.25]], "relaxed_in": "r²SCAN", "starting_structure": "a calculated one from the Alexandria database"}, "ground_state": {"method": "r²SCAN", "program": "dft", "energy_above_hull_meV_per_atom": 88, "magnetic_order": "none"}, "notes_on_the_results": {"notes": ["The plasma frequency is 5.72 eV along b, 5.37 along a and 5.33 along c, with a root mean square of 5.48. On their own k-mesh, these sums have 0.40 states per eV and atom at the Fermi level.", "The resistivity times λ is 10.5 × 10⁻¹⁶ Ω m² along b, 11.8 along c and 13.7 along a, with a harmonic mean of 11.8."]}, "run_times": {"this_property": ["r²SCAN single point with band energies, 14 runs (10 atoms, 270 k-points): from 10 s (bands at 220 k-points) to 35 s (bands at 320 k-points) on 16 vCPUs, summing to 4.8 min.", "BoltzTraP2, band interpolation and Boltzmann transport, 4 runs (10 atoms, 8 bands): from 6 s (99 irreducible k-points) to 19 s (1,458 irreducible k-points) on 4 vCPUs (AMD EPYC), summing to 43 s.", "BoltzTraP2, band interpolation and Boltzmann transport (10 atoms, 8 bands, 4,023 irreducible k-points): 56 s on 32 vCPUs (AMD EPYC).", "Together these used 1.8 vCPU-hours."]}}